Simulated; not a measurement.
{"formula": "Bi4Te3Se3", "space_group": "Cm", "property": "second-order optical susceptibility", "method": {"name": "r²SCAN perturbation theory to third order, for the electrons at low frequency with the ions held, on the structure from r²SCAN+rVV10", "program": "The DFT code, with our own scripts for the figures over directions", "known_error": "The error of these figures isn't known, since our tests against measurement counted no such run."}, "notes": ["The response has local fields but no excitons, and keeps r²SCAN's own gap, which is about 0.5 eV on its k-mesh, though a mesh can miss the band edges.", "If spin–orbit coupling, which this response leaves out, makes the real gap narrower than r²SCAN's is without it, the electrons' response is probably larger, and if it closes or inverts the gap these values don't hold.", "Where a cation has a lone pair, as Pb, Bi and Sn can, r²SCAN can greatly overstate the polar distortion, as it did in PbTiO₃ and Sn₂P₂S₆.", "The remaining notes are on the crystal's structure and ground state.", "The ground state's two gaps alone don't show whether spin–orbit coupling has inverted the bands.", "Without spin–orbit coupling, the gap in r²SCAN+rVV10 of a compound of Pb, Bi or Po can be far wider than the real one, as it is in PbTe and Bi₂Te₃.", "With spin–orbit coupling a gap in r²SCAN+rVV10 is usually too narrow, unless the bands are inverted, so it needn't be nearer the real one than the gap without."], "caution": "Some of these results are doubtful; see the notes after them.", "values": {"powder_d_pm_per_V": null, "largest_d_with_pump_and_harmonic_polarised_alike_pm_per_V": null}, "structure": {"cell": {"a": 20.549, "b": 4.264, "c": 7.378, "beta": 96.98}, "sites": [["Bi", "2a", 0, 0, 0], ["Bi", "2a", 0.1828, 0, 0.3901], ["Bi", "2a", 0.4979, 0, 0.4997], ["Bi", "2a", 0.6821, 0, 0.8997], ["Te", "2a", 0.4124, 0, 0.8071], ["Te", "2a", 0.7687, 0, 0.5904], ["Te", "2a", 0.9117, 0, 0.3011], ["Se", "2a", 0.092, 0, 0.6976], ["Se", "2a", 0.2568, 0, 0.0873], ["Se", "2a", 0.5904, 0, 0.1982]], "relaxed_in": "r²SCAN+rVV10", "starting_structure": "a calculated one from the Alexandria database"}, "ground_state": {"method": "r²SCAN+rVV10", "program": "dft", "energy_above_hull_meV_per_atom": 1, "magnetic_order": "none"}, "notes_on_the_results": {"notes": ["This run failed a check, so its figures are only in these notes, as calculated, and aren't given as values. In r²SCAN+rVV10 the least direct gap is only 0.48 eV, under our limit of 0.7 eV, below which a response of third order depends strongly on the gap, and may not be converged.", "d = χ⁽²⁾/2 in pm/V, with x along a, y along b and z normal to both: d₃₂ = −200, d₃₃ = +143, d₁₃ = −133, d₁₂ = −101, d₁₁ = −61.8, d₃₁ = +21.0, and symmetry gives the rest.", "Kurtz and Perry's root mean square over orientations, as for a powder, is 181 pm/V. With the pump and its harmonic polarised alike, d reaches 271 pm/V, at θ = 60° from z and φ = 66° from x.", "The electrons' refractive index at low frequency is 3.731 for light polarised at θ = 83° from z and φ = 0° from x; 4.639 along c; 4.658 along b (x lies along a, and z is normal to a and b). Miller's ratio, the powder's d over the cube of the mean susceptibility of 18.0, is 0.031 pm/V. The run bounds its own numerical error at 0.64 pm/V in an entry of d."]}, "run_times": {"this_property": ["r²SCAN DFPT Raman tensors and χ⁽²⁾ with their ground state (10 atoms, 36 k-points, 600-point k-mesh for the density and further k-points of its own for the field's response): 67 min on 16 vCPUs (Intel Xeon)."]}}